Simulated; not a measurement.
{"formula": "LaMn2C2", "space_group": "I4/mmm", "property": "electric field gradients and quadrupole couplings", "method": {"name": "r²SCAN", "program": "dft", "known_error": "In our tests on 74 crystals, none a known magnet or with a U, 83 quadrupole couplings lay typically 10% from the measured ones, but small ones can be far off, and in four salts with nearly degenerate d orbitals Fe's Mössbauer splittings were mostly 1.6 to 3 times too large."}, "notes": ["The gradients are for atoms at rest. Vzz is the tensor's principal value of largest size. A coupling is the size of eQVzz/h, for the isotope's tabulated quadrupole moment Q (Stone, IAEA, INDC(NDS)-0833, 2021).", "The gradients are those of the magnetic state, whose order, uneven filling of the orbitals or slight distortion can give a site a gradient or an asymmetry that the structure's symmetry forbids. Where it makes a site's atoms differ, the largest is given. An NQR line leaves out the hyperfine field of that order, which would split it.", "The remaining notes are on the crystal's structure and ground state.", "r²SCAN can give a metal moments that are too large, or that the real one lacks, and can choose the wrong order."], "caution": "Some of these results are doubtful; see the notes after them.", "structure": {"cell": {"a": 3.431, "c": 11.019}, "sites": [["La", "2a", 0, 0, 0], ["Mn", "4d", 0, 0.5, 0.25], ["C", "4e", 0, 0, 0.3422]], "relaxed_in": "r²SCAN", "starting_structure": "a calculated one, made by putting other elements into a structure from the Materials Project or the Crystallography Open Database and relaxing it with the learned potential PET-OMat"}, "values": {"sites": {"La": {"Vzz_1e21_V_per_m2": -17.9, "asymmetry": 0.0, "isotope": "139La", "quadrupole_coupling_size_MHz": 89.0, "highest_NQR_line_MHz": 19.1}, "Mn": {"Vzz_1e21_V_per_m2": 5.0, "asymmetry": 0.0, "Vzz_axis": "along c", "isotope": "55Mn", "quadrupole_coupling_size_MHz": 39.9, "highest_NQR_line_MHz": 12.0}, "C": {"Vzz_1e21_V_per_m2": 0.74, "asymmetry": 0.0}}}, "ground_state": {"method": "r²SCAN", "program": "dft", "energy_above_hull_meV_per_atom": 62, "magnetic_order": "ferromagnetic"}, "notes_on_the_results": {"notes": ["By Löwdin's projections, Mn's d orbitals hold 5.77 electrons, and dxy + dx²−y² − (dxz + dyz)/2 − dz² is −0.04, with z along the axis of Vzz. These counts move charge from anions to cations, so they compare only between sites with like neighbours, and to about 0.03 electron. A positive imbalance makes Vzz more positive, but uneven p orbitals, which aren't counted, often outweigh it.", "At La and C, a coarser mesh of k-points may change the gradient by up to a quarter, or by 0.04 × 10²¹ V/m² where it is small."]}, "run_times": {"this_property": ["r²SCAN single point with electric field gradients (5 atoms, 6,561 k-points, spin-polarised): 31 s on 16 vCPUs (AMD EPYC).", "r²SCAN single point with electric field gradients (5 atoms, 3,087 k-points, spin-polarised): 42 s on 4 vCPUs (AMD EPYC).", "r²SCAN single point (5 atoms, 1,568 k-points, spin-polarised): 22 s on 4 vCPUs (AMD EPYC).", "Together these used 13 vCPU-minutes."]}}